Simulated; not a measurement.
{"formula": "AgInGeSe4", "space_group": "I-4", "property": "surface energy and band edges", "of": {"face": "(1 1 4)", "terminations": ["Se, with Se at 0.78 Å and InSe at 1.00 Å beneath it as cut", "AgGeSe, with InSe at 1.09 Å beneath it as cut"]}, "method": {"name": "r²SCAN+rVV10 on a slab", "program": "dft"}, "notes": ["The cut breaks 2.5 Ag–Se (2.65 Å), 2.5 Ge–Se (2.37 Å) and 2.5 In–Se (2.61 Å) bonds per nm², for the two new faces together.", "The slab's two sides differ, so its energy and stress are their means, and any pair of numbers is in the order of the terminations.", "The slab is bare and stoichiometric. A learned potential (PET-OMat) chose its cut.", "The remaining notes are on the crystal's structure and ground state.", "r²SCAN+rVV10 puts Cu's and Ag's filled d levels too high, so such a compound's gap is typically 0.6 to 1.1 eV too narrow, and can close."], "caution": "Some of these results are doubtful; see the notes after them.", "values": {"mean_surface_energy_J_per_m2": null, "ionisation_energy_eV": null, "electron_affinity_eV": null}, "structure": {"cell": {"a": 5.772, "c": 10.904}, "sites": [["Ag", "2a", 0, 0, 0], ["In", "2c", 0, 0.5, 0.25], ["Ge", "2b", 0, 0, 0.5], ["Se", "8g", 0.2012, 0.2572, 0.6324]], "relaxed_in": "r²SCAN+rVV10", "starting_structure": "a calculated one from the Materials Project", "slab": {"atoms": 56, "thickness_A": 18.1, "surface_cell": {"a": 8.16, "b": 10.63, "gamma": 67.4}}}, "ground_state": {"method": "r²SCAN+rVV10", "program": "dft", "energy_above_hull_meV_per_atom": 0, "magnetic_order": "none"}, "notes_on_the_results": {"notes": ["As cut, the slab has an electric field inside, from a polar cut or from charge that passes between its sides, and it wasn't relaxed. Another termination of this face needn't have one. Such a field tilts a slab's levels, and makes its energy depend on its thickness. So its figures are unreliable, and none is given as a value."], "on_the_method": {"known_error": "None applies, since it gives no value."}}, "run_times": {"this_property": ["The learned potential PET-OMat, first guess at the structure, which DFT may not use (7 atoms): 10 s on 4 vCPUs (AMD EPYC).", "The learned potential PET-OMat, screening and relaxations of candidate slabs, 5 runs (at most 128 atoms): from 88 s (1 face) to 5.6 min (14 faces) on 16 vCPUs (AMD EPYC), summing to 13 min.", "r²SCAN+rVV10 single point, 28 runs: from 10 s (14 atoms, 44 k-points) to 11 min (112 atoms, 24 k-points, cell with vacuum) on 16 vCPUs (AMD EPYC), summing to 68 min.", "r²SCAN+rVV10 single point, 6 runs: from 11 s (7 atoms, 54 k-points) to 25 s (14 atoms, 36 k-points) on 4 vCPUs (AMD EPYC), summing to 96 s.", "r²SCAN+rVV10 relaxation in a fixed cell, 3 runs (cell with vacuum): from 4.8 min (56 atoms, 6 k-points, 17 steps) to 14 min (84 atoms, 18 k-points, 14 steps) on 16 vCPUs (AMD EPYC), summing to 24 min.", "r²SCAN+rVV10 single point with band energies, 2 runs (7 atoms, bands at 1 k-point): 9 s (4×4×4 k-mesh) and 9 s (75 k-points) on 4 vCPUs (AMD EPYC).", "HSE06 single point with band energies (7 atoms, 75 k-points, bands at 2 k-points): 25 s on 16 vCPUs (AMD EPYC).", "Together these used 28 vCPU-hours.", "These runs were for 9 cuts of its faces together."]}}